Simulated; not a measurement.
{"formula": "ZrNbB4", "space_group": "P6/mmm", "property": "orbital make-up of the electronic states", "method": {"name": "r²SCAN, with Löwdin's projections of the states", "program": "our DFT code", "known_error": "In our tests on 61 crystals, our DFT code and VASP agreed within 0.05 eV on a centre and 1 point on a share nine times in ten, but another choice of orbitals often changes a share by 10 to 60% of itself, and typically moves a centre by 0.1 eV, or by 0.3 for an early metal's d and 0.7 for a metal's p."}, "notes": ["Our DFT code projects the states on free atoms' orbitals, made orthogonal by Löwdin's method, and our own script averages over energy, so counts and shares are approximate.", "A shell's centre is the mean energy of the middle 80% of its filled states, over all its element's atoms, and its marks are the means around their 10% and 90% points. Its count includes its share of the bonds, so a formally empty shell has one too.", "Energies are from the Fermi level, and states are counted down to −17 eV. A shell may have gaps between its marks, so its centre is a mean and needn't be a level. Weight in a distant band can pull a mark far out, and the centre too.", "Densities of states are of both spins, and are converged to about 5%, except beside narrow peaks and in dips. Those at the Fermi level are averaged over about 0.1 eV, so beside a steep edge they take in its tail.", "The rest of the states lies in shells that aren't named, such as most elements' outer s, or in no orbital, as between the atoms. Most metals' empty p shells aren't projected on, so their neighbours' counts and shares take in part of that weight."], "values": {"filled_shells": {"Zr 4d": {"electrons_per_atom": 3.0, "centre_eV": -4.14, "lower_mark_eV": -9.7, "upper_mark_eV": -1.2}, "Nb 4d": {"electrons_per_atom": 4.1, "centre_eV": -4.48, "lower_mark_eV": -9.8, "upper_mark_eV": -1.0}, "B 2p": {"electrons_per_atom": 2.5, "centre_eV": -5.67, "lower_mark_eV": -10.2, "upper_mark_eV": -3.1}}, "states_at_the_fermi_level_per_eV_per_atom": 0.23, "mean_states_per_eV_per_atom_in_ranges_from_the_fermi_level": {"−1.5 to 0 eV": 0.13, "−0.3 to 0 eV": 0.21, "0 to 0.3 eV": 0.26, "0 to 1.5 eV": 0.35}, "shares_at_the_fermi_level_percent": {"Nb 4d": 46, "Zr 4d": 27, "B 2p": 25, "the rest": 3}, "states_at_the_fermi_level_per_eV_per_atom_of_its_element": {"Zr 4d": 0.36, "Nb 4d": 0.62, "B 2p": 0.084}}, "structure": {"cell": {"a": 3.133, "c": 6.862}, "sites": [["Zr", "1a", 0, 0, 0], ["Nb", "1b", 0, 0, 0.5], ["B", "4h", "1/3", "2/3", 0.2584]], "relaxed_in": "r²SCAN", "starting_structure": "a calculated one from the Materials Project"}, "ground_state": {"method": "r²SCAN", "program": "our DFT code", "energy_above_hull_meV_per_atom": 0, "magnetic_order": "none"}, "notes_on_the_results": {"notes": ["Within 1.5 eV of the Fermi level the density of states, per eV and atom and averaged over about 0.1 eV, is highest (0.45) at the upper end of that range. Within 1.5 eV of the Fermi level it is lowest (0.048) at −1.35 eV."]}, "run_times": {"this_property": ["Our DFT code, r²SCAN single point with density of states (6 atoms, 845 k-points, 5,760-point k-mesh for the density of states): 16 s on 4 vCPUs (Intel Xeon)."]}}